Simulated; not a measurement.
{"formula": "C12H10Br2N2Zn", "space_group": "P-1", "property": "refractive index and optical absorption", "method": {"name": "r²SCAN+rVV10 by independent particles, moved to HSE06's gap, without excitons, local fields, phonons or spin–orbit coupling", "program": "dft", "known_error": "In our tests on three crystals of molecules or rare-gas atoms the refractive index was 6 to 9% too high, partly because their relaxed cells are denser than the measured ones."}, "notes": ["Local fields, which are strong in a molecule or a molecular ion, would lower the index most along its bonds, and can halve the birefringence.", "The onsets rest on HSE06's gap, which is too narrow in such crystals, and leave out excitons, which lower a real edge and so take back much of that error, or reverse it. In our two tests, that gap lay 0.3 and 0.4 eV above the measured edge of absorption.", "Coordinates of k are in the reciprocal axes of the conventional cell.", "The remaining notes are on the crystal's structure and ground state.", "In a crystal of molecules, the gap in r²SCAN+rVV10 was typically 35 to 45% narrower than by G₀W₀ in our tests."], "values": {"refractive_index_at_long_wavelengths": 1.91, "electronic_permittivity": 3.68, "refractive_index_at_589_nm": 2.03, "refractive_index_at_589_nm_by_polarisation": {"at 29° from a": 1.68, "at 37° from b": 1.97, "at 50° from c": 2.45}, "birefringence_at_long_wavelengths": 0.535, "birefringence_at_589_nm": 0.763, "abbe_number": 6.8, "onset_of_direct_absorption_at_1_per_μm_eV": 2.97, "onset_above_band_gap_eV": 0.13, "onset_of_direct_absorption_at_10_per_μm_eV": 3.06, "direct_absorption_at_589_nm_per_μm": 0, "efficiency_of_an_ideal_solar_cell_0.5_μm_thick_by_direct_absorption_percent": 4.6}, "structure": {"cell": {"a": 7.673, "b": 8.737, "c": 10.043, "alpha": 103.2, "beta": 100.6, "gamma": 98.32}, "sites": [["N", "2i", 0.1803, 0.0805, 0.2991], ["N", "2i", 0.251, 0.9469, 0.051], ["H", "2i", 0.1121, 0.5177, 0.39], ["H", "2i", 0.1194, 0.3553, 0.5693], ["H", "2i", 0.1588, 0.0747, 0.4993], ["H", "2i", 0.1506, 0.3894, 0.1524], ["H", "2i", 0.2275, 0.1613, -0.0044], ["H", "2i", 0.2608, 0.0446, 0.8093], ["H", "2i", 0.3434, 0.6707, 1.0158], ["H", "2i", 0.3444, 0.8892, 0.603], ["H", "2i", 0.428, 0.5162, 0.8061], ["H", "2i", 0.4267, 0.6261, 0.5987], ["Zn", "2i", 0.215, 0.8531, 0.2172], ["C", "2i", 0.129, 0.3942, 0.3648], ["C", "2i", 0.1322, 0.3055, 0.4632], ["C", "2i", 0.1559, 0.1478, 0.4253], ["C", "2i", 0.152, 0.3239, 0.2321], ["C", "2i", 0.1808, 0.1675, 0.2037], ["C", "2i", 0.2215, 0.0911, 0.0718], ["C", "2i", 0.2959, 0.8668, 0.9273], ["C", "2i", 0.2958, 0.9289, 0.8103], ["C", "2i", 0.3433, 0.7179, 0.9248], ["C", "2i", 0.3417, 0.8409, 0.693], ["C", "2i", 0.3905, 0.6314, 0.8072], ["C", "2i", 0.3889, 0.6924, 0.6908], ["Br", "2i", 0.0671, 0.3222, 0.8324], ["Br", "2i", 0.4502, 0.7574, 0.3342]], "relaxed_in": "r²SCAN+rVV10", "starting_structure": "a measured one from the Crystallography Open Database"}, "ground_state": {"method": "r²SCAN+rVV10", "program": "dft", "energy_above_hull_meV_per_atom": 202, "magnetic_order": "none"}, "notes_on_the_results": {"notes": ["Every transition is moved up by 0.66 eV, which makes the least direct gap 2.97 eV, as in HSE06. The band gap in HSE06 is 2.85 eV, and without phonons nothing is absorbed between the two.", "The transition across r²SCAN+rVV10's least direct gap, at a point near k = (0.47, 0.2, −0.27), is weak: its Kane energy 2|p|²/m is 0.02 eV, as a mean over polarisations. The first transition at that point whose mean Kane energy is 1 eV or more lies 0.10 eV higher. But absorption is strong just above that gap, so the transition across the least direct gap doesn't describe the edge.", "Some polarisation reaches 1 per μm at 2.97 eV, and at 3.16 eV all of them do, a spread of 0.19 eV. The first polarisation lies at 45° from c and the last at 41° from a, 89° apart.", "Up to 10 eV, the mean ε₂, smoothed by 0.1 eV, has 5 peaks, of which the lowest in energy and the most prominent are 5.1 at 3.2 eV, 2.6 at 6.0 eV, 3.6 at 6.6 eV and 1.9 at 8.0 eV.", "The mean indices, the absorption, its onsets and the efficiency are from n and k averaged over the three principal polarisations, whose permittivities are the eigenvalues of the complex tensor. The electronic permittivity is the mean of those eigenvalues in the static limit, and so needn't be the mean index squared.", "Sunlight (AM1.5G) offers 2.8 mA/cm² above the band gap of 2.85 eV, of which a film 500 nm thick on a mirror, with no reflection at its front, absorbs 2.0 by direct transitions. With only the radiative loss of a perfect absorber with that gap, a film's efficiency would be 4.6%."]}, "run_times": {"this_property": ["HSE06 single point with band energies (54 atoms, 18 k-points, bands at 8 k-points): 70 s on 32 vCPUs (Intel Xeon).", "r²SCAN+rVV10 single point with independent-particle optics (54 atoms, 30 k-points, 238 bands, k·p interpolation between the k-points): 88 s on 16 vCPUs (Intel Xeon).", "r²SCAN+rVV10 single point with independent-particle optics (54 atoms, 30 k-points, 1 k-point for the optics, 73 empty bands): 70 s on 16 vCPUs (Intel Xeon).", "Together these used 79 vCPU-minutes."]}}